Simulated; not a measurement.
{"formula": "CoO2H", "space_group": "R-3m", "property": "orbital make-up of the electronic states", "method": {"name": "r²SCAN+U (U = 2.3 eV on Co), with Löwdin's projections of the states", "program": "our DFT code", "known_error": "In our tests on eleven compounds of Cr to Ni, VASP's U, which acts on other orbitals than our DFT code's, gave the d states 1 to 9 points more of the valence edge, in one made the lowest empty state another band's, and moved the d states' centre up by up to 0.4 eV and the anion's p down by up to 0.6 in the five where those were compared, while another choice of orbitals often changes a share by 10 to 60% of itself."}, "notes": ["Our DFT code projects the states on free atoms' orbitals, made orthogonal by Löwdin's method, and our own script averages over energy, so counts and shares are approximate.", "A shell's centre is the mean energy of the middle 80% of its filled states, over all its element's atoms, and its marks are the means around their 10% and 90% points. Its count includes its share of the bonds, so a formally empty shell has one too.", "What a shell has below the lowest energy that is counted, as in the 2s bands of N, O and F, is left out, so its count can be short.", "Energies are from the valence-band top, and states are counted down to −12 eV. A shell may have gaps between its marks, so its centre is a mean and needn't be a level. Weight in a distant band can pull a mark far out, and the centre too.", "The U lowers the filled states of the shell that it acts on and raises the empty ones, so these figures depend on its size.", "The shares of the highest filled and the lowest empty state are means over any states that are degenerate with them. Those within 0.3 eV can differ, since a flatter band nearby can outweigh that state.", "The rest of the states lies in shells that aren't named, such as most elements' outer s, or in no orbital, as between the atoms. Most metals' empty p shells aren't projected on, so their neighbours' counts and shares take in part of that weight.", "The remaining notes are on the crystal's structure and ground state.", "A real form can lie above another if it is made at high pressure or temperature. DFT can also misrank two forms, as r²SCAN puts rutile above anatase, and hcp Co above bcc.", "In a compound of low-spin Fe, Co or Ni without moments, the gap in r²SCAN+U can be too wide as well as too narrow."], "caution": "The crystal's structure or ground state is in some doubt; see the notes after the results.", "values": {"filled_shells": {"Co 3d": {"electrons_per_atom": 7.2, "centre_eV": -2.08, "lower_mark_eV": -5.1, "upper_mark_eV": -0.6}, "O 2p": {"electrons_per_atom": 5.0, "centre_eV": -3.82, "lower_mark_eV": -7.2, "upper_mark_eV": -0.9}, "H 1s": {"electrons_per_atom": 0.3, "centre_eV": -7.19, "lower_mark_eV": -8.3, "upper_mark_eV": -3.5}}, "shares_within_0.3_eV_of_the_valence_band_top_percent": {"Co 3d": 54, "O 2p": 44, "the rest": 2}, "shares_within_0.3_eV_of_the_conduction_band_bottom_percent": {"Co 3d": 74, "O 2p": 16, "H 1s": 1, "the rest": 9}, "shares_of_the_highest_filled_state_percent": {"Co 3d": 53, "O 2p": 45, "the rest": 2}, "shares_of_the_lowest_empty_state_percent": {"Co 3d": 76, "O 2p": 12, "H 1s": 2, "the rest": 10}}, "structure": {"cell": {"a": 2.849, "c": 12.951}, "sites": [["Co", "3a", 0, 0, 0], ["O", "6c", 0, 0, 0.4074], ["H", "3b", 0, 0, 0.5]], "relaxed_in": "r²SCAN+U (U = 2.3 eV on Co)", "starting_structure": "a calculated one from the Materials Project"}, "ground_state": {"method": "r²SCAN+U", "program": "our DFT code", "energy_above_hull_meV_per_atom": 8, "magnetic_order": "none"}, "notes_on_the_results": {"notes": ["The remaining notes are on the crystal's structure and ground state.", "The crystal lies 8 meV per atom above another structure of this formula, one from our own calculations in space group P2_1/m."]}, "run_times": {"this_property": ["Our DFT code, r²SCAN+U single point with density of states (4 atoms, 10×10×10 k-mesh, 23×23×23 k-mesh for the density of states): 18 s on 4 vCPUs (AMD EPYC)."]}}